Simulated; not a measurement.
{"formula": "CoNi6Rh", "space_group": "P4/mmm", "property": "plasma frequency and Fermi velocity", "method": {"name": "r²SCAN", "program": "The DFT code and BoltzTraP2 26.3.1", "known_error": "In our tests on 28 metals, its plasma frequencies missed the measured ones by 13% in the median and were mostly too high, most of all in the magnets Fe and FeSn, at 1.7 and 2.6 times the measured."}, "notes": ["BoltzTraP2 interpolated the bands from 220 irreducible k-points. The sums over the Fermi surface are at 300 K, without spin–orbit coupling. The plasma frequency is Drude's, unscreened. All electrons are taken to have one mean free path λ, which isn't calculated. Correlations that make electrons heavier are left out.", "These are the figures of the magnetic order that is given, and can change much with that order.", "The remaining notes are on the crystal's structure and ground state.", "r²SCAN puts the magnetic metals Cr, Fe and Co too low in energy beside many of their compounds, so one that has been made can seem unstable, most of all where that element is among its competing phases.", "r²SCAN can give a metal moments that are too large, or that the real one lacks, and can choose the wrong order."], "caution": "The crystal's structure or ground state is in some doubt; see the notes after the results.", "values": {"plasma_frequency_eV": 5.69, "rms_fermi_velocity_1e5_m_per_s": 3.79, "resistivity_times_mean_free_path_1e-16_ohm_m2": 7.73, "lowest_plasma_frequency_eV": 5.67, "highest_plasma_frequency_eV": 5.72, "resistivity_times_mean_free_path_along_best_axis_1e-16_ohm_m2": 7.62, "resistivity_times_mean_free_path_along_worst_axis_1e-16_ohm_m2": 7.96, "spin_polarisation_of_current_percent": 47}, "structure": {"cell": {"a": 3.564, "c": 6.979}, "sites": [["Co", "1a", 0, 0, 0], ["Ni", "1c", 0.5, 0.5, 0], ["Ni", "1d", 0.5, 0.5, 0.5], ["Ni", "4i", 0, 0.5, 0.2406], ["Rh", "1b", 0, 0, 0.5]], "relaxed_in": "r²SCAN", "starting_structure": "a calculated one from the Alexandria database"}, "ground_state": {"method": "r²SCAN", "program": "dft", "energy_above_hull_meV_per_atom": 18, "magnetic_order": "ferromagnetic"}, "notes_on_the_results": {"notes": ["The plasma frequency is 5.67 eV in the ab plane and 5.72 along c, with a root mean square of 5.69.", "The resistivity times λ is 7.62 × 10⁻¹⁶ Ω m² in the ab plane and 7.96 along c, with a harmonic mean of 7.73.", "The mean plasma frequency is 4.88 eV for the majority spin and 2.92 eV for the minority spin, which add in squares. In these sums the two spins have 0.16 and 0.80 states per eV and atom, with root-mean-square velocities of 8.06 and 2.13 × 10⁵ m/s. With one relaxation time, the current's spin polarisation is 47%, in favour of the majority spin.", "The remaining notes are on the crystal's structure and ground state.", "The ground state leaves out spin–orbit coupling, which is strong on Rh, and can change or remove the moments, and with them the order and any gap."]}, "run_times": {"this_property": ["r²SCAN single point with band energies, 3 runs (8 atoms, 968 k-points, spin-polarised): from 14 s (bands at 90 k-points) to 19 s (bands at 320 k-points) on 16 vCPUs, summing to 48 s.", "BoltzTraP2, band interpolation and Boltzmann transport, 2 runs (8 atoms, 20 bands): 43 s (90 irreducible k-points) and 48 s (220 irreducible k-points) on 4 vCPUs (AMD EPYC).", "Together these used 19 vCPU-minutes."]}}